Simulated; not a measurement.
{"material": "amorphous SiO₂/largely crystalline HfO₂ with an oxide layer of 75% Ge and 25% Al", "family": "dipole layers between amorphous silica and largely crystalline hafnia", "design": {"dopant": "Ge", "codopant": "Al", "share": 25}, "added_cations_1e14_per_cm2": {"Al": 1.81, "Ge": 5.44}, "method": "Learned potentials made this structure. NEP89 quenched the two films, and PET-MAD relaxed them, and then, with every mass set to 25 u, melted the middle of the stack at 5000 K, held it at 3200 K for 4.5 ps, cooled it to 1400 K in 9 ps and then to 100 K, and relaxed it. r²SCAN at 500 eV (PAW, Γ point, dipole correction) then relaxed it for up to 12 steps, towards 0.12 eV/Å. Atoms tagged 0 stayed where the potentials put them, and those tagged 2 moved as one body. The undoped stacks' and crystalline oxides' values were calculated beforehand in the DFT code, with the same PAW files. A threshold shift is the vacuum step of a blank, which is the same stack with a layer of HfO₂, less this stack's.", "check_against_measurements": "This method missed its check: for six elements, differences between mean shifts were 0.32 V off, where 0.25 was allowed and predicting no change gives 0.44. That supports a large change's direction, and not its size. The other quantities are unchecked. Measured with Al alone, in other stacks: +40 mV for each 10¹⁴/cm² (Suarez-Segovia et al., IEEE Electron Device Letters), and +0.12 V for 0.56 nm of its oxide (Zheng et al., IEEE Transactions on Electron Devices, 2022). No measured shift was compared for Ge.", "limits": "There is no silicon channel, gate metal or fixed charge, and the layer was put at the interface by hand. The potentials have no explicit long-range electrostatics. PET-MAD's energies favour large dipoles more than r²SCAN's do, so it probably exaggerates differences between layers. The slab's free faces can set its gap. The melt's height is fixed by an assumed volume for each oxide, which the added thickness mostly repeats.", "note": "This is one small glass. Its step scatters from glass to glass by 0.6 to 1.2 V, depending on the layer, so only the mean of many is a prediction. A state's shares are as the DFT code divides it among the atoms, and another division would give other shares.", "zero_of_the_shifts": "The blank only adds HfO₂ to HfO₂, which should shift nothing, yet its vacuum step lies 0.26 ± 0.05 V from that of the stack with no layer, for an unknown cause. So the zero of these shifts is unsure by about that much, and those from the blank were mostly more negative than the measured ones.", "threshold_shift_of_all_cells_V": {"mean": 0.017, "standard_error": 0.077, "cells": 126, "mean_from_the_stack_with_no_layer": 0.277}, "r2SCAN": {"vacuum_step_hafnia_less_silica_eV": -2.167, "slab_gap_eV": 3.779, "highest_filled_state_shares": {"O": 0.94, "Si": 0.01, "Hf": 0.01, "Ge": 0.0, "Al": 0.04}, "lowest_empty_state_shares": {"O": 0.41, "Si": 0.0, "Hf": 0.57, "Ge": 0.01, "Al": 0.0}, "threshold_shift_V": 0.876, "largest_force_left_eV_per_angstrom": 0.076, "dopants": {"Al": {"effective_coordination_number": 3.86, "oxygen_bond_angstrom": 1.758, "share_of_its_oxygens_on_Si": 0.29, "share_of_its_oxygens_on_Hf": 0.71}, "Ge": {"effective_coordination_number": 4.35, "oxygen_bond_angstrom": 1.778, "share_of_its_oxygens_on_Si": 0.21, "share_of_its_oxygens_on_Hf": 0.67}}, "Si_O_Si_bridges": 44, "oxygens_on_one_Si": 8, "O_O_bonds": 0}, "structure_from_the_learned_potentials": {"cell_angstrom": [10.5, 10.5, 29.0], "elements": "O Si O Si O O O Si Si Si Si O O O O O O O Si O O O O O O O O Si Si O O O Si Si Si Si O O O O O Si O Si Si O O Si O O O Si Si Si O O Si O O O O O O O O O O Si Si O O Si O O O Hf Hf O O O O Hf Hf O O Hf O O O Hf Hf O Hf O O O O O O Hf Hf Hf O Hf Hf O O O O O O O O O Hf Hf Hf O O O O Hf Hf O O O Hf O O Hf O Hf Hf O Hf O O O O Hf O O O O O O Ge Al O O O Ge Ge O O O O O O O Ge O Ge O O Ge Al", "tags": "00011100100010000111001100100010110000110000111000011111110011111011111012211122112222122111112111222211121111111112222122222211112121212212222211111111111111111111111", "positions_angstrom": [[5.39, 8.342, 5.796], [2.246, 3.444, 5.88], [2.34, 6.485, 7.864], [3.567, 8.946, 10.889], [9.181, 5.314, 10.654], [5.071, 8.597, 10.337], [1.194, 2.421, 5.162], [0.856, 8.887, 6.378], [7.879, 4.623, 10.013], [4.861, 2.137, 6.494], [2.404, 6.354, 6.235], [0.125, 1.775, 7.487], [10.036, 8.779, 9.987], [1.341, 10.381, 5.941], [5.27, 7.155, 8.112], [6.27, 3.005, 6.506], [5.158, 4.375, 8.355], [3.432, 3.739, 10.257], [1.913, 0.955, 10.949], [4.765, 6.076, 12.462], [3.773, 2.955, 5.588], [7.704, 4.504, 8.39], [9.636, 8.81, 12.708], [3.134, 4.234, 13.097], [3.962, 6.274, 5.866], [1.108, 8.76, 7.976], [2.536, 8.015, 10.058], [6.443, 4.4, 7.359], [5.823, 9.786, 6.41], [7.312, 9.922, 5.821], [8.555, 10.411, 10.693], [1.628, 7.661, 5.64], [3.814, 5.584, 13.687], [6.589, 2.522, 11.388], [0.986, 2.712, 8.467], [5.941, 8.342, 8.967], [6.418, 5.698, 6.367], [5.719, 9.681, 8.039], [3.171, 0.004, 10.618], [6.075, 2.272, 18.469], [4.353, 1.982, 8.046], [0.433, 1.247, 5.984], [5.031, 0.62, 5.936], [8.786, 10.09, 6.374], [9.886, 9.679, 11.373], [7.261, 9.698, 13.904], [3.354, 8.804, 12.496], [1.553, 7.498, 8.878], [9.752, 8.802, 6.111], [9.444, 0.815, 5.522], [1.853, 4.984, 5.545], [2.554, 3.702, 11.664], [0.207, 5.087, 10.21], [6.16, 5.281, 12.201], [0.672, 0.124, 11.581], [2.237, 2.149, 11.993], [6.778, 0.748, 13.718], [5.524, 2.272, 10.209], [0.121, 3.906, 9.115], [8.699, 10.322, 7.989], [7.53, 8.272, 9.254], [6.661, 5.507, 10.674], [5.981, 3.67, 12.384], [0.53, 6.489, 9.546], [1.537, 1.703, 9.575], [2.088, 3.343, 7.479], [1.242, 4.627, 11.366], [8.656, 9.452, 9.358], [4.555, 3.111, 9.226], [5.195, 2.935, 16.122], [7.889, 3.129, 10.638], [5.295, 6.881, 6.51], [7.74, 1.709, 14.635], [7.8, 0.571, 23.834], [7.472, 9.321, 22.02], [4.739, 5.746, 19.686], [7.205, 0.54, 18.404], [0.932, 7.79, 20.168], [10.241, 0.576, 23.783], [4.943, 9.328, 21.824], [4.519, 8.595, 15.024], [6.998, 6.08, 15.305], [1.109, 4.071, 22.309], [2.549, 4.07, 23.836], [4.99, 7.576, 23.782], [8.946, 5.821, 23.409], [0.63, 8.713, 17.776], [7.8, 4.071, 23.838], [2.222, 2.321, 22.021], [10.243, 2.256, 19.717], [7.443, 7.701, 18.531], [2.924, 1.381, 15.527], [7.257, 3.945, 18.243], [0.697, 0.693, 17.015], [2.55, 0.57, 23.835], [6.162, 7.252, 20.046], [8.209, 5.853, 18.244], [0.78, 5.802, 18.313], [7.472, 2.323, 22.022], [3.694, 5.821, 23.41], [3.695, 9.32, 23.409], [6.359, 4.073, 22.31], [3.581, 7.619, 20.064], [9.794, 5.709, 19.703], [10.041, 9.409, 19.604], [2.222, 9.321, 22.021], [3.445, 3.838, 19.563], [8.811, 0.793, 19.653], [6.091, 0.507, 20.22], [0.855, 4.172, 20.229], [2.681, 3.98, 16.822], [6.078, 4.184, 20.158], [8.844, 3.844, 19.601], [3.647, 8.77, 17.751], [4.646, 2.224, 19.822], [1.109, 0.571, 22.31], [8.946, 2.322, 23.411], [10.241, 4.077, 23.779], [10.195, 2.328, 21.825], [7.778, 4.344, 16.05], [7.8, 7.571, 23.835], [1.11, 7.572, 22.307], [8.945, 9.321, 23.41], [2.55, 7.57, 23.833], [10.194, 9.33, 21.823], [10.193, 5.83, 21.824], [4.516, 9.421, 19.776], [0.945, 2.911, 18.18], [0.776, 0.524, 20.178], [2.145, 7.532, 18.59], [2.222, 5.82, 22.021], [1.433, 2.35, 16.223], [6.359, 7.571, 22.309], [3.553, 0.615, 19.571], [6.359, 0.571, 22.309], [5.237, 0.913, 14.018], [7.472, 5.82, 22.023], [10.241, 7.576, 23.78], [8.317, 2.197, 17.389], [3.695, 2.32, 23.411], [4.944, 2.327, 21.827], [4.99, 4.075, 23.782], [4.991, 0.573, 23.781], [4.943, 5.83, 21.825], [8.514, 9.384, 18.128], [6.99, 1.218, 12.19], [8.583, 2.739, 15.707], [4.665, 1.405, 15.564], [8.493, 7.328, 15.013], [5.59, 0.182, 16.603], [3.213, 5.879, 18.287], [5.087, 8.968, 16.657], [0.599, 9.657, 16.251], [9.595, 9.828, 15.4], [5.571, 5.103, 17.776], [2.67, 6.662, 14.058], [4.766, 5.422, 15.053], [6.316, 7.592, 16.661], [7.116, 5.784, 13.392], [8.956, 7.619, 19.924], [8.749, 8.858, 14.228], [1.708, 9.059, 15.041], [3.039, 8.38, 14.15], [10.244, 2.926, 15.281], [6.03, 9.273, 18.471], [1.993, 4.382, 18.54], [4.421, 4.388, 16.522]]}, "structure_after_r2SCAN": {"cell_angstrom": [10.5, 10.5, 29.0], "elements": "O Si O Si O O O Si Si Si Si O O O O O O O Si O O O O O O O O Si Si O O O Si Si Si Si O O O O O Si O Si Si O O Si O O O Si Si Si O O Si O O O O O O O O O O Si Si O O Si O O O Hf Hf O O O O Hf Hf O O Hf O O O Hf Hf O Hf O O O O O O Hf Hf Hf O Hf Hf O O O O O O O O O Hf Hf Hf O O O O Hf Hf O O O Hf O O Hf O Hf Hf O Hf O O O O Hf O O O O O O Ge Al O O O Ge Ge O O O O O O O Ge O Ge O O Ge Al", "tags": "00011100100010000111001100100010110000110000111000011111110011111011111012211122112222122111112111222211121111111112222122222211112121212212222211111111111111111111111", "positions_angstrom": [[5.39, 8.342, 5.796], [2.246, 3.444, 5.88], [2.34, 6.485, 7.864], [3.594, 8.967, 10.834], [9.192, 5.331, 10.65], [5.104, 8.592, 10.347], [1.194, 2.421, 5.162], [0.856, 8.887, 6.378], [7.904, 4.634, 9.992], [4.861, 2.137, 6.494], [2.404, 6.354, 6.235], [0.125, 1.775, 7.487], [10.044, 8.71, 9.922], [1.341, 10.381, 5.941], [5.27, 7.155, 8.112], [6.27, 3.005, 6.506], [5.158, 4.375, 8.355], [3.429, 3.718, 10.255], [1.956, 0.932, 10.913], [4.725, 6.042, 12.339], [3.773, 2.955, 5.588], [7.704, 4.504, 8.39], [9.733, 8.714, 12.634], [3.142, 4.193, 13.084], [3.962, 6.274, 5.866], [1.108, 8.76, 7.976], [2.558, 8.052, 10.013], [6.443, 4.4, 7.359], [5.823, 9.786, 6.41], [7.312, 9.922, 5.821], [8.631, 10.374, 10.69], [1.628, 7.661, 5.64], [3.818, 5.571, 13.6], [6.622, 2.529, 11.336], [0.986, 2.712, 8.467], [5.941, 8.342, 8.967], [6.418, 5.698, 6.367], [5.719, 9.681, 8.039], [3.247, 0.034, 10.564], [6.161, 2.232, 18.285], [4.353, 1.982, 8.046], [0.433, 1.247, 5.984], [5.031, 0.62, 5.936], [8.786, 10.09, 6.374], [9.96, 9.604, 11.308], [7.309, 9.613, 13.738], [3.33, 8.808, 12.421], [1.553, 7.498, 8.878], [9.752, 8.802, 6.111], [9.444, 0.815, 5.522], [1.853, 4.984, 5.545], [2.553, 3.658, 11.653], [0.219, 5.066, 10.227], [6.147, 5.287, 12.116], [0.752, 0.034, 11.516], [2.245, 2.106, 11.99], [6.828, 0.666, 13.569], [5.55, 2.297, 10.172], [0.121, 3.906, 9.115], [8.699, 10.322, 7.989], [7.53, 8.266, 9.245], [6.661, 5.508, 10.604], [6.03, 3.676, 12.351], [0.598, 6.466, 9.607], [1.555, 1.708, 9.568], [2.088, 3.343, 7.479], [1.224, 4.562, 11.392], [8.666, 9.432, 9.34], [4.554, 3.113, 9.21], [5.265, 2.894, 15.949], [7.931, 3.144, 10.62], [5.295, 6.881, 6.51], [7.82, 1.612, 14.47], [7.843, 0.519, 23.626], [7.515, 9.269, 21.812], [4.799, 5.704, 19.486], [7.264, 0.497, 18.196], [0.966, 7.702, 19.969], [10.284, 0.524, 23.575], [4.986, 9.276, 21.616], [4.54, 8.571, 14.875], [7.052, 6.045, 15.185], [1.152, 4.019, 22.101], [2.592, 4.018, 23.628], [5.033, 7.524, 23.574], [8.989, 5.769, 23.201], [0.69, 8.712, 17.628], [7.843, 4.019, 23.63], [2.266, 2.269, 21.813], [10.307, 2.207, 19.497], [7.508, 7.658, 18.348], [2.987, 1.312, 15.392], [7.337, 3.893, 18.036], [0.701, 0.706, 16.848], [2.593, 0.518, 23.627], [6.212, 7.209, 19.848], [8.28, 5.816, 18.029], [0.838, 5.757, 18.092], [7.515, 2.27, 21.814], [3.737, 5.768, 23.202], [3.738, 9.268, 23.201], [6.402, 4.021, 22.102], [3.624, 7.583, 19.875], [9.862, 5.679, 19.486], [10.086, 9.367, 19.415], [2.265, 9.269, 21.813], [3.509, 3.789, 19.348], [8.868, 0.757, 19.45], [6.135, 0.465, 20.018], [0.917, 4.131, 20.02], [2.747, 3.952, 16.612], [6.132, 4.137, 19.964], [8.92, 3.805, 19.384], [3.709, 8.738, 17.574], [4.71, 2.18, 19.615], [1.152, 0.519, 22.102], [8.989, 2.27, 23.203], [10.284, 4.024, 23.572], [10.238, 2.276, 21.617], [7.848, 4.28, 15.853], [7.844, 7.519, 23.627], [1.153, 7.519, 22.099], [8.988, 9.269, 23.202], [2.593, 7.518, 23.625], [10.237, 9.278, 21.616], [10.236, 5.778, 21.616], [4.571, 9.387, 19.571], [1.032, 2.873, 17.975], [0.826, 0.476, 19.975], [2.204, 7.491, 18.402], [2.265, 5.768, 21.813], [1.498, 2.325, 16.017], [6.402, 7.519, 22.101], [3.617, 0.582, 19.351], [6.402, 0.519, 22.101], [5.29, 0.837, 13.874], [7.515, 5.768, 21.815], [10.284, 7.524, 23.572], [8.394, 2.15, 17.19], [3.738, 2.268, 23.203], [4.988, 2.275, 21.619], [5.033, 4.023, 23.574], [5.034, 0.521, 23.573], [4.986, 5.778, 21.618], [8.576, 9.334, 17.947], [7.015, 1.184, 12.062], [8.652, 2.687, 15.501], [4.725, 1.367, 15.4], [8.561, 7.274, 14.926], [5.658, 0.149, 16.441], [3.271, 5.84, 18.103], [5.142, 8.939, 16.483], [0.606, 9.659, 16.115], [9.587, 9.788, 15.292], [5.644, 5.063, 17.582], [2.68, 6.642, 13.992], [4.818, 5.415, 14.921], [6.343, 7.561, 16.489], [7.102, 5.865, 13.272], [8.996, 7.574, 19.742], [8.794, 8.788, 14.108], [1.686, 9.028, 14.909], [3.037, 8.362, 14.052], [10.305, 2.898, 15.067], [6.103, 9.229, 18.293], [2.057, 4.345, 18.325], [4.49, 4.343, 16.342]]}, "run_times": ["melt and quench of 2 cells with the learned potential PET-MAD, 64 runs (167 atoms): 1,915 to 5,042 s each on 4 vCPUs (AMD EPYC, Intel Xeon).", "r²SCAN relaxation, 128 runs (167 atoms): 102 to 1,306 s each on 16 vCPUs (AMD EPYC, Intel Xeon).", "HSE06 single point, 4 runs (167 atoms): 376 to 426 s each on 16 vCPUs (AMD EPYC)."]}